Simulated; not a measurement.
{"formula": "CaHf(PO4)2", "space_group": "C2/m", "property": "electric field gradients and quadrupole couplings", "method": {"name": "r²SCAN", "program": "dft", "known_error": "In our tests on 74 crystals, 83 quadrupole couplings of various elements lay typically 10% from the measured ones, and within 25% four times in five, though small ones can be far off."}, "notes": ["The gradients are for atoms at rest. Vzz is the tensor's principal value of largest size. A coupling is the size of eQVzz/h, for the isotope's tabulated quadrupole moment Q (Stone, IAEA, INDC(NDS)-0833, 2021). A site's number counts its element's sites in the structure's order.", "Spin–orbit coupling is left out, which can move the gradients at and beside Hf. In our tests it moved some heavy elements' by next to nothing, and Bi's in Bi₂Se₃ by over half.", "The remaining notes are on the crystal's structure and ground state.", "The gap in r²SCAN is typically 20 to 30% too narrow, by our tests."], "caution": "The crystal's structure or ground state is in some doubt; see the notes after the results.", "structure": {"cell": {"a": 8.19, "b": 5.335, "c": 7.172, "beta": 89.69}, "sites": [["Ca", "2a", 0, 0, 0], ["Hf", "2c", 0, 0, 0.5], ["P", "4i", 0.3575, 0, 0.2641], ["O", "4i", 0.2396, 0, 0.4313], ["O", "4i", 0.2763, 0, 0.0777], ["O", "8j", 0.033, 0.2621, 0.7147]], "relaxed_in": "r²SCAN", "starting_structure": "a calculated one, made by putting other elements into a structure from the Materials Project or the Crystallography Open Database and relaxing it with the learned potential PET-OMat"}, "values": {"sites": {"Ca": {"Vzz_1e21_V_per_m2": -4.1, "asymmetry": 0.76, "isotope": "43Ca", "quadrupole_coupling_size_MHz": 4.04, "highest_NQR_line_MHz": 0.813}, "Hf": {"Vzz_1e21_V_per_m2": -20.9, "asymmetry": 0.41, "isotope": "177Hf", "quadrupole_coupling_size_MHz": 1700, "highest_NQR_line_MHz": 358}, "P": {"Vzz_1e21_V_per_m2": -3.38, "asymmetry": 0.02}, "O1": {"Vzz_1e21_V_per_m2": 9.06, "asymmetry": 0.16, "Vzz_axis": "towards a neighbouring P", "isotope": "17O", "quadrupole_coupling_size_MHz": 5.61, "highest_NQR_line_MHz": 1.67}, "O2": {"Vzz_1e21_V_per_m2": 7.84, "asymmetry": 0.31, "Vzz_axis": "towards a neighbouring P", "isotope": "17O", "quadrupole_coupling_size_MHz": 4.85, "highest_NQR_line_MHz": 1.43}, "O3": {"Vzz_1e21_V_per_m2": 8.92, "asymmetry": 0.26, "Vzz_axis": "towards a neighbouring P", "isotope": "17O", "quadrupole_coupling_size_MHz": 5.52, "highest_NQR_line_MHz": 1.63}}}, "ground_state": {"method": "r²SCAN", "program": "dft", "energy_above_hull_meV_per_atom": 35, "magnetic_order": "none"}, "notes_on_the_results": {"notes": ["By Löwdin's projections, O1's p orbital along the axis of Vzz holds 1.55 electrons, and the two across it 1.77 each on average; O2's p orbital along the axis of Vzz holds 1.57 electrons, and the two across it 1.76 each on average; O3's p orbital along the axis of Vzz holds 1.55 electrons, and the two across it 1.77 each on average. These counts move charge from anions to cations, so they compare only between sites with like neighbours, and to about 0.03 electron. In our tests such counts followed large changes of a gradient, but not always those of about 10%.", "The remaining notes are on the crystal's structure and ground state.", "The crystal lies 35 meV per atom above another structure of this formula, one built by analogy with a form of CaZrP₂O₈, in space group Pnma."]}, "run_times": {"this_property": ["r²SCAN single point with electric field gradients (12 atoms, 240 k-points): 19 s on 4 vCPUs (AMD EPYC).", "r²SCAN single point (12 atoms, 240 k-points): 22 s on 4 vCPUs (AMD EPYC).", "Together these used 2.7 vCPU-minutes."]}}